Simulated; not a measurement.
{"formula": "NaSCN·2H2O", "space_group": "C2/c", "property": "band gap under pressure", "method": {"name": "r²SCAN+rVV10, from cells of slightly less and more volume with the shape and atoms relaxed, at 0 K", "program": "dft", "known_error": "In our tests of r²SCAN on nine mostly stiff crystals without moments, the gap's dE/d ln V was on average 1.0 eV from the measured one and its dE/dP 7 meV per GPa, though a soft crystal's error per GPa can be many times that."}, "notes": ["Its molecules, chains or layers are only weakly bound to one another, so the modulus, and any slope per GPa, is rough.", "The remaining notes are on the crystal's structure and ground state.", "The gap in r²SCAN+rVV10 is typically 20 to 30% too narrow, by our tests."], "values": {"gap_slope_with_pressure_meV_per_GPa": 129, "gap_slope_with_log_volume_eV": -2.37, "least_direct_gap_slope_with_log_volume_eV": -2.47, "hydrostatic_bulk_modulus_GPa": 18.5}, "structure": {"cell": {"a": 11.972, "b": 13.67, "c": 6.222, "beta": 110.73}, "sites": [["Na", "4e", 0, 0.0661, 0.25], ["Na", "4e", 0, 0.8033, 0.25], ["C", "8f", 0.2252, 0.0727, 0.7051], ["O", "8f", 0.1154, 0.1875, 0.1507], ["O", "8f", 0.1361, 0.3303, 0.7426], ["N", "8f", 0.1224, 0.0657, 0.6701], ["H", "8f", 0.1164, 0.255, 0.2019], ["H", "8f", 0.1238, 0.3776, 0.8492], ["H", "8f", 0.1243, 0.3676, 0.6026], ["H", "8f", 0.1996, 0.1756, 0.1743], ["S", "8f", 0.1312, 0.4204, 0.2418]], "relaxed_in": "r²SCAN+rVV10", "starting_structure": "a measured one from the Crystallography Open Database"}, "ground_state": {"method": "r²SCAN+rVV10", "program": "dft", "energy_above_hull_meV_per_atom": 89, "band_gap_eV": 4.51, "magnetic_order": "none"}, "notes_on_the_results": {"notes": ["With 2% less and more volume (steps of 0.02 in ln V), and the shape and atoms relaxed, the pressure changes by +0.39 and −0.35 GPa, which is a bulk modulus of 18.5 GPa. Each 1% of volume changes a by 0.11%, b by 0.29% and c by 0.43%, and the angles too.", "The r²SCAN+rVV10 gap changes by +47 meV when squeezed and by −48 meV when stretched, so dE/d ln V is −2.37 eV and dE/dP is 128.5 meV per GPa.", "The least direct gap changes by +49 meV when squeezed and by −50 meV when stretched, so its dE/d ln V is −2.47 eV and its dE/dP is 133.7 meV per GPa."]}, "run_times": {"this_property": ["r²SCAN+rVV10 relaxation in a fixed cell, 7 runs (40 atoms, 90 k-points): from 14 s (1 step) to 46 s (5 steps) on 16 vCPUs (AMD EPYC), summing to 3.5 min.", "r²SCAN+rVV10 single point with band energies, 3 runs (40 atoms, 24 k-points, bands at 51 k-points): 12 to 14 s each on 16 vCPUs (AMD EPYC), summing to 40 s.", "Together these used 66 vCPU-minutes."]}}